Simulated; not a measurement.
{"formula": "Ti3SiN", "space_group": "Cmcm", "property": "orbital make-up of the electronic states", "method": {"name": "r²SCAN, with Löwdin's projections of the states", "program": "our DFT code", "known_error": "In our tests on 61 crystals, our DFT code and VASP agreed within 0.05 eV on a centre and 1 point on a share nine times in ten, but another choice of orbitals often changes a share by 10 to 60% of itself, and typically moves a centre by 0.1 eV, or by 0.3 for an early metal's d and 0.7 for a metal's p."}, "notes": ["Our DFT code projects the states on free atoms' orbitals, made orthogonal by Löwdin's method, and our own script averages over energy, so counts and shares are approximate.", "A shell's centre is the mean energy of the middle 80% of its filled states, over all its element's atoms, and its marks are the means around their 10% and 90% points. Its count includes its share of the bonds, so a formally empty shell has one too.", "What a shell has below the lowest energy that is counted, as in the 2s bands of N, O and F, is left out, so its count can be short.", "Energies are from the Fermi level, and states are counted down to −12 eV. A shell may have gaps between its marks, so its centre is a mean and needn't be a level. Weight in a distant band can pull a mark far out, and the centre too.", "Densities of states are of both spins, and are converged to about 5%, except beside narrow peaks and in dips. Those at the Fermi level are averaged over about 0.1 eV, so beside a steep edge they take in its tail.", "The rest of the states lies in shells that aren't named, such as most elements' outer s, or in no orbital, as between the atoms. Most metals' empty p shells aren't projected on, so their neighbours' counts and shares take in part of that weight."], "structure": {"cell": {"a": 3.123, "b": 10.369, "c": 8.037}, "sites": [["Ti", "4c", 0, 0.0503, 0.25], ["Ti", "8f", 0, 0.37, 0.0483], ["Si", "4c", 0, 0.7458, 0.25], ["N", "4a", 0, 0, 0]], "relaxed_in": "r²SCAN", "starting_structure": "a calculated one, made by putting other elements into a structure from the Materials Project or the Crystallography Open Database and relaxing it with the learned potential PET-OMat"}, "values": {"filled_shells": {"Ti 3d": {"electrons_per_atom": 2.9, "centre_eV": -2.13, "lower_mark_eV": -5.7, "upper_mark_eV": -0.3}, "Si 3p": {"electrons_per_atom": 3.1, "centre_eV": -3.17, "lower_mark_eV": -5.5, "upper_mark_eV": -1.7}, "N 2p": {"electrons_per_atom": 4.1, "centre_eV": -5.23, "lower_mark_eV": -6.2, "upper_mark_eV": -3.7}}, "states_at_the_fermi_level_per_eV_per_atom": 0.46, "mean_states_per_eV_per_atom_in_ranges_from_the_fermi_level": {"−1.5 to 0 eV": 0.66, "−0.3 to 0 eV": 0.56, "0 to 0.3 eV": 0.4, "0 to 1.5 eV": 0.6}, "shares_at_the_fermi_level_percent": {"Ti 3d": 87, "Si 3p": 6, "N 2p": 2, "the rest": 5}, "states_at_the_fermi_level_per_eV_per_atom_of_its_element": {"Ti 3d": 0.67, "Si 3p": 0.13, "N 2p": 0.037}}, "ground_state": {"method": "r²SCAN", "program": "our DFT code", "energy_above_hull_meV_per_atom": 0, "magnetic_order": "none"}, "notes_on_the_results": {"notes": ["Within 1.5 eV of the Fermi level the density of states, per eV and atom and averaged over about 0.1 eV, is highest (1.08) at the upper end of that range. Within 1.5 eV of the Fermi level it is lowest (0.39) at +0.20 eV."]}, "run_times": {"this_property": ["Our DFT code, r²SCAN single point with density of states (10 atoms, 720 k-points, 3,872-point k-mesh for the density of states): 38 s on 16 vCPUs (Intel Xeon)."]}}